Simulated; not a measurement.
{"formula": "RbAlP2Se7", "space_group": "C2", "property": "refractive index and optical absorption", "method": {"name": "r²SCAN+rVV10 by independent particles, moved to HSE06's gap, without excitons, local fields, phonons or spin–orbit coupling", "program": "dft", "known_error": "In our tests on 54 crystals with direct gaps over 1.2 eV, it missed the refractive index measured below the gap by 3% on average, while Abbe numbers were about a quarter too high, and absorption near the edge was often only half the measured."}, "notes": ["Local fields, which are strong in a molecule or a molecular ion, would lower the index most along its bonds, and can halve the birefringence.", "The onsets share the error of HSE06's gap. In our tests on 150 semiconductors to which it gave 1 to 4 eV, HSE06 missed the measured gap by 0.3 eV on average, and was up to about 1 eV too narrow in ionic ones.", "The remaining notes are on the crystal's structure and ground state.", "The gap in r²SCAN+rVV10 is typically 20 to 30% too narrow, by our tests."], "values": {"refractive_index_at_long_wavelengths": 2.46, "electronic_permittivity": 6.06, "refractive_index_at_589_nm": 2.7, "refractive_index_at_589_nm_by_polarisation": {"perpendicular to the ab plane": 2.5, "along b": 2.72, "along a": 2.86}, "birefringence_at_long_wavelengths": 0.218, "birefringence_at_589_nm": 0.357, "abbe_number": null, "onset_of_direct_absorption_at_1_per_μm_eV": 2.42, "onset_above_band_gap_eV": 0.03, "onset_of_direct_absorption_at_10_per_μm_eV": 2.81, "direct_absorption_at_589_nm_per_μm": 0, "efficiency_of_an_ideal_solar_cell_0.5_μm_thick_by_direct_absorption_percent": 13.1}, "structure": {"cell": {"a": 9.072, "b": 10.145, "c": 6.696, "beta": 97.78}, "sites": [["Rb", "2a", 0, 0, 0], ["Al", "2b", 0, 0.5873, 0.5], ["P", "4c", 0.2022, 0.2397, 0.5765], ["Se", "2b", 0, 0.1032, 0.5], ["Se", "4c", 0.1454, 0.417, 0.7337], ["Se", "4c", 0.1573, 0.6106, 0.2154], ["Se", "4c", 0.1797, 0.7594, 0.6855]], "relaxed_in": "r²SCAN+rVV10", "starting_structure": "a calculated one from the Open Quantum Materials Database"}, "ground_state": {"method": "r²SCAN+rVV10", "program": "dft", "energy_above_hull_meV_per_atom": 2, "magnetic_order": "none"}, "notes_on_the_results": {"notes": ["Every transition is moved up by 0.56 eV, which makes the least direct gap 2.40 eV, as in HSE06. That is also its band gap.", "The transition across r²SCAN+rVV10's least direct gap, at Γ, is allowed: its Kane energy 2|p|²/m is 1.14 eV, as a mean over polarisations.", "Some polarisation reaches 1 per μm at 2.40 eV, and at 2.65 eV all of them do, a spread of 0.25 eV. The first polarisation lies at 23° from a and the last at 21° from c, 84° apart.", "Up to 9 eV, the mean ε₂, smoothed by 0.1 eV, has peaks of 6.6 at 5.2 eV and 8.1 at 7.9 eV.", "The mean index rises by 0.3008 from 656 to 486 nm, for an Abbe number of 5.7, which doesn't count, since the crystal absorbs at or near those wavelengths.", "Sunlight (AM1.5G) offers 7.6 mA/cm² above the band gap of 2.40 eV, of which a film 500 nm thick on a mirror, with no reflection at its front, absorbs 6.8. With only the radiative loss of a perfect absorber with that gap, a film's efficiency would be 13.1%."]}, "run_times": {"this_property": ["HSE06 single point with band energies (11 atoms, 36 k-points, bands at 5 k-points): 23 s on 16 vCPUs (AMD EPYC).", "r²SCAN+rVV10 single point with independent-particle optics (11 atoms, 54 k-points, 122 bands, k·p interpolation between the k-points): 2.2 min on 4 vCPUs (Intel Xeon).", "r²SCAN+rVV10 single point with independent-particle optics (11 atoms, 54 k-points, 1 k-point for the optics, 21 empty bands): 33 s on 4 vCPUs (AMD EPYC).", "Together these used 17 vCPU-minutes."]}}